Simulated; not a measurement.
{"formula": "TiSn9O20", "space_group": "C2/m", "property": "Seebeck coefficient against doping and temperature", "of": {"carriers": "holes"}, "method": {"name": "Boltzmann equation at a constant relaxation time, on r²SCAN's bands with spin–orbit coupling", "program": "The DFT code and BoltzTraP2 26.3.1", "known_error": "In our only tests with gaps over 1 eV in r²SCAN, on three oxides and TiCoSb, whose gaps reach 2.2 eV, it fell short of all 14 measured coefficients, typically by a third."}, "notes": ["But for a few atoms, the crystal's cell is nearly 5 copies of a smaller one. The smaller cell's bands and phonon branches are folded into this one's zone, so a gap may be direct, or a state or mode lie at Γ, only by that folding.", "BoltzTraP2 interpolated the bands from 124 k-points that symmetry leaves distinct, and misses further points near the edges by about 2 meV.", "Each mass is that of one parabolic band with as many holes and the same conductivity or Seebeck coefficient.", "The values without an axis are for grains of all orientations side by side. In so low a symmetry the axes are the conductivity's principal ones, which are found anew at each doping and temperature.", "While one sign of carrier conducts, the coefficient depends on how the relaxation time changes with energy, and not on its length. The second set of values has scattering in proportion to the density of states, which in doped crystals missed measurements by more, nearly always falling short, and sometimes had the wrong sign.", "The highest power factor is sought among the dopings of 10¹⁷ to 10²¹ per cm³ that give the coefficient the carriers' own sign, and leave the Fermi level within 0.5 eV of the gap.", "Doping only moves the Fermi level in the static crystal's bands, which is crude at 10²¹ per cm³. Phonon drag and polarons are left out, and whether the crystal can be so doped or so heated isn't calculated.", "The remaining notes are on the crystal's structure and ground state.", "The gap in r²SCAN is typically 20 to 30% too narrow, by our tests."], "structure": {"cell": {"a": 14.379, "b": 6.705, "c": 7.425, "beta": 92.48}, "sites": [["Ti", "2a", 0, 0, 0], ["Sn", "2c", 0, 0, 0.5], ["Sn", "4i", 0.1976, 0, 0.1988], ["Sn", "4i", 0.1994, 0, 0.7015], ["Sn", "4i", 0.3992, 0, 0.4013], ["Sn", "4i", 0.4012, 0, 0.9022], ["O", "4g", 0, 0.2987, 0], ["O", "4i", 0.0565, 0, 0.2469], ["O", "4i", 0.1329, 0, 0.9428], ["O", "4i", 0.2599, 0, 0.4554], ["O", "4i", 0.338, 0, 0.1451], ["O", "4i", 0.4618, 0, 0.6567], ["O", "8j", 0.1009, 0.1946, 0.5952], ["O", "8j", 0.1999, 0.3056, 0.1976]], "relaxed_in": "r²SCAN", "starting_structure": "a calculated one from the Materials Project"}, "values": {"net_doping_per_cm3": [1e+18, 1e+19, 1e+20, 1e+21], "seebeck_coefficient_microvolt_per_K": {"300 K": [550, 353, 169, 47], "600 K": [641, 443, 250, 81], "900 K": [689, 491, 294, 110]}, "seebeck_coefficient_with_scattering_by_density_of_states_microvolt_per_K": {"300 K": [493, 297, 121, 12], "600 K": [583, 385, 194, 34], "900 K": [632, 434, 238, 59]}, "seebeck_coefficient_by_axis_microvolt_per_K": {"best conducting": {"300 K": [550, 353, 169, 55], "600 K": [646, 448, 256, 93], "900 K": [697, 498, 302, 120]}, "second": {"300 K": [551, 354, 170, 43], "600 K": [639, 441, 247, 76], "900 K": [685, 486, 290, 105]}, "third": {"300 K": [549, 352, 169, 39], "600 K": [637, 439, 245, 69], "900 K": [682, 484, 288, 103]}}, "conductivity_over_relaxation_time_1e18_per_ohm_m_s": {"300 K": [0.017, 0.17, 1.7, 13], "600 K": [0.015, 0.15, 1.5, 12], "900 K": [0.013, 0.13, 1.2, 9.7]}, "conductivity_over_relaxation_time_by_axis_1e18_per_ohm_m_s": {"best conducting": {"300 K": [0.019, 0.19, 1.8, 15], "600 K": [0.017, 0.17, 1.6, 14], "900 K": [0.015, 0.15, 1.4, 12]}, "second": {"300 K": [0.019, 0.19, 1.8, 14], "600 K": [0.017, 0.16, 1.6, 12], "900 K": [0.014, 0.14, 1.3, 10]}, "third": {"300 K": [0.014, 0.14, 1.3, 10], "600 K": [0.012, 0.12, 1.2, 8.7], "900 K": [0.0098, 0.098, 0.95, 7.1]}}, "fermi_level_below_the_valence_band_top_eV": {"300 K": [-0.1, -0.04, 0.04, 0.2], "600 K": [-0.26, -0.14, -0.01, 0.18], "900 K": [-0.45, -0.27, -0.08, 0.15]}, "conductivity_mass_in_electron_masses": {"300 K": [1.6, 1.6, 1.7, 2.1], "600 K": [1.9, 1.9, 1.9, 2.4], "900 K": [2.2, 2.2, 2.3, 2.9]}, "seebeck_mass_in_electron_masses": {"300 K": [1.5, 1.6, 1.6, 1.6], "600 K": [1.6, 1.6, 1.6, 1.4], "900 K": [1.5, 1.5, 1.5, 1.4]}, "highest_power_factor_over_relaxation_time_1e10_W_per_m_K2_s": {"300 K": 4.9, "600 K": 11, "900 K": 15}, "doping_at_that_power_factor_per_cm3": {"300 K": 2e+20, "600 K": 3e+20, "900 K": 4e+20}, "seebeck_coefficient_at_that_power_factor_microvolt_per_K": {"300 K": 136, "600 K": 160, "900 K": 178}, "gap_of_these_bands_eV": 2.21}, "ground_state": {"method": "r²SCAN", "program": "dft", "energy_above_hull_meV_per_atom": 11, "magnetic_order": "none"}, "notes_on_the_results": {"notes": ["The bands have a gap of 2.21 eV, against a gap of 2.21 eV without spin–orbit coupling.", "Within 0.3 eV of their top, the valence bands have maxima at Γ (one valley)."]}, "run_times": {"this_property": ["r²SCAN+SOC single point with band energies (30 atoms, 36 k-points, bands at 37 k-points): 4 s on one H100 GPU.", "r²SCAN+SOC single point with band energies, 2 runs (30 atoms, 36 k-points): 62 s (bands at 48 k-points) and 77 s (bands at 67 k-points) on 16 vCPUs (AMD EPYC).", "BoltzTraP2, band interpolation and Boltzmann transport (30 atoms, 20 bands, 124 irreducible k-points): 5 s on 4 vCPUs (Intel Xeon).", "BoltzTraP2, band interpolation and search for valleys (30 atoms, 20 bands, 124 irreducible k-points): 3 s on 4 vCPUs (AMD EPYC).", "Together these used 38 vCPU-minutes and 4 s of an H100."]}}